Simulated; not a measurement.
{"formula": "AgInTe1.5Se0.5", "space_group": "I-42d", "property": "random alloy", "of": {"alloy": "AgIn(Te1-xSex)2", "x": 0.25}, "method": {"name": "r²SCAN+rVV10 on a special quasirandom cell of 80 atoms, at 0 K and without the entropy of mixing; the gap is HSE06's without spin–orbit coupling, self-consistent on one k-point, plus what a dense mesh adds in the end members, and with degenerate band edges averaged", "program": "The DFT code, and icet 4.0 for the arrangement", "known_error": "In our tests on 14 alloys of tetrahedral semiconductors, the gap (with spin–orbit coupling, where that was calculated) was on average 0.2 eV narrower than the measured one (mostly at low temperature); outside the nitrides the bowing was on average 0.1 eV off, and usually too small; and six alloys' interaction parameters lay on average 0.03 eV from those fitted to phase diagrams, usually above."}, "notes": ["The distances are means over each shared site's 4 nearest atoms.", "The formation energy is relative to fcc Ag, fcc In, trigonal Se and trigonal Te."], "structure": {"cell": {"a": 6.383, "c": 12.518}, "sites": [["Ag", "4a", 0, 0, 0], ["In", "4b", 0, 0, 0.5], [{"Te": 0.75, "Se": 0.25}, "8d", 0.248, 0.25, 0.125]], "relaxed_in": "r²SCAN+rVV10", "starting_structure": "one between the relaxed AgInTe2 and AgInSe2, both begun in the structure of AgInTe2, which is a measured one from the Crystallography Open Database"}, "values": {"band_gap_eV": 0.91, "band_gap_with_spin_orbit_eV": null, "gap_type": "direct", "valence_top_at": "Γ", "conduction_bottom_at": "Γ", "bowing_at_this_x_eV": 0.36, "end_members_gaps_in_this_structure_eV": {"AgInTe2": 0.99, "AgInSe2": 0.93}, "mixing_energy_meV_per_atom": 6.6, "interaction_parameter_eV_per_shared_site": 0.07, "formation_energy_eV_per_atom": -0.362, "density_g_per_cm3": 5.91, "volume_Å3_per_atom": 31.88, "volume_above_vegards_law_percent": -0.1, "mean_nearest_neighbour_distances_Å": {"Ag–Te": 2.77, "Ag–Se": 2.65, "In–Te": 2.8, "In–Se": 2.63}}, "ground_state": {"method": "r²SCAN+rVV10", "program": "dft", "energy_above_hull_meV_per_atom": 7}, "notes_on_the_results": {"notes": ["The gap with spin–orbit coupling has no value, since the coupling may have inverted r²SCAN+rVV10's bands, whose gap is 0.46 eV without it. Taken as it stands, the coupling's change of −0.15 eV would give 0.76 eV.", "The structure is the supercell's average, in AgInTe2's symmetry, and the atoms lie up to 0.28 Å from its sites. A learned potential took the relaxation's first steps, and DFT finished it.", "Another structure of this formula, one from OQMD in space group C2, lies 1 meV per atom below the crystal, which counts as a tie, and has nearly the same volume."]}, "run_times": {"this_property": ["r²SCAN+rVV10 single point, 4 runs (8 atoms): from 6 s (32 k-points, spin-polarised) to 13 s (128 k-points) on 4 vCPUs, summing to 37 s.", "r²SCAN+rVV10 relaxation (8 atoms, 75 k-points, 4 steps): 10 s on 4 vCPUs (AMD EPYC 9R45).", "r²SCAN+rVV10 single point with band energies, 2 runs (8 atoms, 5×5×5 k-mesh): 11 s (bands at 3 k-points) and 65 s (bands at 61 k-points) on 4 vCPUs.", "r²SCAN+rVV10+SOC single point with band energies, 2 runs (8 atoms, 75 k-points): 10 s (bands at 9 k-points) and 49 s (with a search for the band edges over many further k-points) on 16 vCPUs.", "The learned potential PET-MAD, first guess at the structure, which DFT may not use (8 atoms): 13 s on 4 vCPUs (AMD EPYC).", "r²SCAN+rVV10 single point, 7 runs (8 atoms): from 7 s (75 k-points, light settings) to 24 s (80 k-points) on 4 vCPUs, summing to 1.8 min.", "r²SCAN+rVV10 relaxation (8 atoms, 75 k-points, 5 steps): 14 s on 4 vCPUs (Intel Xeon).", "r²SCAN+rVV10 relaxation (80 atoms, 2×2×2 k-mesh, 5 steps): 73 s on 16 vCPUs (AMD EPYC).", "r²SCAN+rVV10 single point with band energies, 5 runs (8 atoms): from 8 s (10 k-points, bands at 1 k-point) to 30 s (5×5×5 k-mesh, bands at 70 k-points) on 4 vCPUs, summing to 68 s.", "r²SCAN+rVV10 single point with band energies (80 atoms, 1 k-point, bands at 1 k-point): 15 s on 16 vCPUs (AMD EPYC).", "The learned potential PET-MAD, relaxations of the shaken end members, with the choice of their supercell (80 atoms): 50 s on 4 vCPUs (AMD EPYC).", "HSE06 single point with band energies, 4 runs (8 atoms, bands at 1 k-point): from 16 s (10 k-points) to 36 s (75 k-points) on 16 vCPUs, summing to 89 s.", "icet and the learned potential PET-MAD, search for a special quasirandom structure, and its relaxation to start DFT from (80 atoms): 38 s on 4 vCPUs (AMD EPYC).", "r²SCAN+rVV10+SOC single point with band energies, 2 runs (8 atoms, 10 k-points, bands at 1 k-point): 20 to 27 s each on 4 vCPUs.", "r²SCAN+rVV10+SOC single point with band energies (80 atoms, 1 k-point, bands at 1 k-point): 2.5 min on 16 vCPUs (Intel Xeon).", "HSE06 single point with unfolded bands (80 atoms, 1 k-point, bands at 1 k-point): 19 min on 32 vCPUs (Intel Xeon).", "Together these used 12 vCPU-hours.", "Of these, the runs added for a random alloy's supercell (methods run: r²SCAN+rVV10, a learned potential, HSE06, r²SCAN+rVV10+SOC) used 12 vCPU-hours.", "A calculation may also rest on runs that weren't added for it.", "Its runs, timed or not, include those on its pure end members."]}}